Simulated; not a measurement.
{"formula": "Sm2O3", "space_group": "C2/m", "property": "effective masses", "method": {"name": "r²SCAN without spin–orbit coupling or phonons, as the bare bands' conductivity masses, averaged over each edge's carriers at 300 K", "program": "Our DFT code and BoltzTraP2 26.3.1"}, "notes": ["A carrier's mass is the harmonic mean over directions.", "The distance to the next band is the least at one k-point, among the states within 0.1 eV of the edge.", "Real 4f levels, which are left out, can lie within the gap, and then take the place of a band edge.", "Coordinates of k are in the reciprocal axes of the conventional cell.", "The remaining notes are on the crystal's structure and ground state.", "A real form can lie above another if it is made at high pressure or temperature. DFT can also misrank two forms, as r²SCAN puts rutile above anatase, and hcp Co above bcc.", "Sm is calculated as trivalent, with its 4f electrons held in the core, so their moment and levels are left out. Its PAW file is pslibrary's, regenerated with an added f projector that was set by agreement with VASP.", "Sm's empty 4f level may really lie below the conduction band, and narrow the gap.", "The gap in r²SCAN is usually too narrow, unless a real 4f level lies inside it."], "caution": "Some of these results are doubtful; see the notes after them.", "structure": {"cell": {"a": 14.229, "b": 3.614, "c": 8.856, "beta": 99.91}, "sites": [["Sm", "4i", 0.1348, 0, 0.4879], ["Sm", "4i", 0.1904, 0, 0.1377], ["Sm", "4i", 0.4663, 0, 0.188], ["O", "2a", 0, 0, 0], ["O", "4i", 0.027, 0, 0.6558], ["O", "4i", 0.2964, 0, 0.3743], ["O", "4i", 0.3248, 0, 0.0279], ["O", "4i", 0.3712, 0, 0.7155]], "relaxed_in": "r²SCAN", "starting_structure": "a measured one from the Crystallography Open Database"}, "values": {"electron_mass_mₑ": 1.3, "electron_masses_by_direction_mₑ": {"at 15° from [10−1]": 0.76, "at 12° from [101]": 1.6, "along b": 2.4}, "electron_density_of_states_mass_mₑ": 1.3, "effective_density_of_conduction_states_at_300_K_per_cm3": 3.6e+19, "conduction_bottom_at": "zone-boundary point k = (1, 0, 0)", "distance_to_the_next_conduction_band_eV": 0.69, "hole_mass_mₑ": 4.6, "hole_masses_by_direction_mₑ": {"along b": 3.1, "at 17° from the normal to the bc plane": 4.1, "at 17° from c": 12}, "hole_density_of_states_mass_mₑ": 9.5, "effective_density_of_valence_states_at_300_K_per_cm3": 7.3e+20, "valence_top_at": "Γ", "distance_to_the_next_valence_band_eV": 0.0}, "ground_state": {"method": "r²SCAN", "program": "our DFT code", "energy_above_hull_meV_per_atom": 14, "magnetic_order_without_4f_moments": "none"}, "notes_on_the_results": {"notes": ["The remaining notes are on the crystal's structure and ground state.", "The crystal lies 14 meV per atom above another structure of this formula, a measured one (COD 1537836) in space group Ia-3."], "on_the_method": {"known_error": "We have no test on bands as narrow as its holes', whose masses depend strongly on the functional, and whose real carriers often hop as small polarons."}}, "run_times": {"this_property": ["Our DFT code, r²SCAN single point with band energies, 5 runs (15 atoms, 60 k-points): from 9 s (bands at 69 k-points) to 16 s (bands at 320 k-points) on 16 vCPUs (AMD EPYC), summing to 65 s.", "Our DFT code, r²SCAN single point with band energies (15 atoms, 60 k-points, bands at 10 k-points): 12 s on 4 vCPUs (AMD EPYC).", "BoltzTraP2, band interpolation and Boltzmann transport (15 atoms, 7 bands, 607 irreducible k-points): 36 s on 4 vCPUs (AMD EPYC).", "Together these used 21 vCPU-minutes."]}}